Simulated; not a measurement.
{"formula": "MgGa2Se2S2", "space_group": "R-3m", "property": "refractive index and optical absorption", "method": {"name": "r²SCAN+rVV10 by independent particles, moved to HSE06's gap, without excitons, local fields, phonons or spin–orbit coupling", "program": "dft", "known_error": "In our tests on 54 crystals with direct gaps over 1.2 eV, it missed the refractive index measured below the gap by 3% on average, while Abbe numbers were about a quarter too high, and absorption near the edge was often only half the measured."}, "notes": ["Local fields would lower the index and the absorption most for light polarised perpendicular to its layers. In our tests on four layered semiconductors, that index less the one within the layers was 0.2 to 0.6 too high, so a large birefringence may be half the real one, and a small one many times too small or of the wrong sign.", "The onsets share the error of HSE06's gap. In our tests on 150 semiconductors to which it gave 1 to 4 eV, HSE06 missed the measured gap by 0.3 eV on average, and was up to about 1 eV too narrow in ionic ones.", "The remaining notes are on the crystal's structure and ground state.", "The gap in r²SCAN+rVV10 is typically 20 to 30% too narrow, by our tests."], "values": {"refractive_index_at_long_wavelengths": 2.41, "electronic_permittivity": 5.81, "refractive_index_at_589_nm": 2.55, "refractive_index_at_589_nm_by_polarisation": {"across c": 2.54, "along c": 2.56}, "birefringence_at_long_wavelengths": 0.027, "birefringence_at_589_nm": 0.011, "abbe_number": null, "onset_of_direct_absorption_at_1_per_μm_eV": 3.0, "onset_above_band_gap_eV": 0.62, "onset_of_direct_absorption_at_10_per_μm_eV": 3.67, "direct_absorption_at_589_nm_per_μm": 0, "efficiency_of_an_ideal_solar_cell_0.5_μm_thick_by_direct_absorption_percent": 9.0}, "structure": {"cell": {"a": 3.806, "c": 37.604}, "sites": [["Mg", "3a", 0, 0, 0], ["Ga", "6c", 0, 0, 0.2401], ["Se", "6c", 0, 0, 0.1227], ["S", "6c", 0, 0, 0.2982]], "relaxed_in": "r²SCAN+rVV10", "starting_structure": "a calculated one, made by putting other elements into a structure from the Materials Project or the Crystallography Open Database and relaxing it with the learned potential PET-OMat"}, "ground_state": {"method": "r²SCAN+rVV10", "program": "dft", "energy_above_hull_meV_per_atom": 0, "magnetic_order": "none"}, "notes_on_the_results": {"notes": ["Every transition is moved up by 0.56 eV, which makes the least direct gap 2.38 eV, as in HSE06. That is also its band gap.", "The transition across r²SCAN+rVV10's least direct gap, at Γ, is allowed: its Kane energy 2|p|²/m is 1.85 eV, as a mean over polarisations (2.8 across c and 0.00 along c). That is summed over the 2 transitions within about 0.03 eV of the lowest.", "Direct absorption that is under 1 per μm, but can still matter in a thick piece, begins at the least direct gap of 2.38 eV.", "Some polarisation reaches 1 per μm at 2.50 eV, and at 3.08 eV all of them do, a spread of 0.58 eV. By axis, it is first reached at 2.50 eV across c and 3.08 eV along c. In between, the strongest absorption falls back to 1.2 per μm, at 2.86 eV.", "Up to 9 eV, the mean ε₂, smoothed, has peaks of 14 at 5.8 eV and 10 at 7.6 eV.", "The mean index rises by 0.1208 from 656 to 486 nm, for an Abbe number of 12.8, which doesn't count, since the crystal absorbs at or near those wavelengths.", "Sunlight (AM1.5G) offers 7.7 mA/cm² above the band gap of 2.38 eV, of which a film 500 nm thick on a mirror, with no reflection at its front, absorbs 4.7. With only the radiative loss of a perfect absorber with that gap, a film's efficiency would be 9.0%."]}, "run_times": {"this_property": ["HSE06 single point with band energies (7 atoms, 100 k-points, bands at 3 k-points): 18 s on 16 vCPUs (AMD EPYC).", "r²SCAN+rVV10 single point with independent-particle optics, 2 runs (7 atoms, 121 k-points): 13 s (1 k-point for the optics, 13 empty bands) and 1.7 min (30 empty bands) on 4 vCPUs (AMD EPYC).", "Together these used 13 vCPU-minutes."]}}